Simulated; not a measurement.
{"formula": "CsTlWBr6", "space_group": "P-31c", "property": "relaxed structure and formation energy", "method": {"name": "r²SCAN+U+rVV10 (U = 3 eV on W)", "program": "dft", "known_error": "On oxides and halides with a U in our tests, it missed measured formation enthalpies by 0.03 eV per atom and volumes by 2% on average. Its competing phases and elements may have used any of our builds. Put on one zero, their energies agreed within 0.13 meV per atom in nine of ten, but about one magnetic run in fifty ended in another state."}, "notes": ["A learned potential took the relaxation's first steps, and DFT finished it. No distortion of lower symmetry was looked for, except any that an order of spins or orbitals brings, so the crystal may be unstable against one.", "The values with spin–orbit coupling rest on a further run, with no atom moved and the spins started along c. All the others leave it out.", "The hull is built from a list of measured and predicted phases of these elements, in the same method. Most of those were relaxed by a learned potential and then loosely by DFT, which in a few left the potential's cell as it was.", "The energies of the metals with a U, and of O₂, F₂ and Cl₂, each have a shift that is fitted to measured formation enthalpies.", "The formation energy is relative to bcc Cs, hcp Tl, W's fitted energy and solid Br₂.", "Our list of phases has no other structure of this formula, so none was compared.", "The formation energy isn't corrected for spin–orbit coupling.", "The magnetic orders were compared without spin–orbit coupling, which is strong on W, and can change which is lowest.", "r²SCAN+U+rVV10 can choose the wrong magnetic order, or give one to a crystal that really has none."], "caution": "Some of these results are doubtful; see the notes after them.", "values": {"formation_energy_eV_per_atom": -0.957, "energy_above_hull_meV_per_atom": 118, "band_gap_eV": 1.25, "gap_is_direct": true, "least_direct_gap_eV": 1.25, "density_g_per_cm3": 4.69, "volume_Å3_per_atom": 39.34, "magnetic_order": "ferromagnetic", "kind_of_order_is_decided_in_this_method": true, "net_moment_μB_per_formula_unit": 2.0, "band_gap_with_spin_orbit_eV": 1.14, "dimensions_of_bonding": 3, "is_polar": false, "nearest_neighbours_Å": {"W–Br": 2.56, "Tl–Br": 3.31, "Cs–Br": 3.51}, "neighbours": {"Cs": "6 Br at 3.51 Å [CsBr₆ octahedron, angles 81 to 99°]", "Tl": "6 Br at 3.31 Å", "W": "6 Br at 2.56 Å [WBr₆ octahedron]", "Br": "1 W at 2.56 Å, 1 Tl at 3.31 Å and 1 Cs at 3.51 Å"}, "lowest_mixture_of_other_formulas": [{"formula": "Cs2WBr6", "space_group": "Fm-3m", "share_of_atoms": 0.5, "formation_energy_eV_per_atom": -1.351, "structure_is_from": "the Materials Project"}, {"formula": "Tl2WBr6", "space_group": "I4/m", "share_of_atoms": 0.5, "formation_energy_eV_per_atom": -0.8, "structure_is_from": "our own calculations"}], "energy_above_that_mixture_meV_per_atom": 118}, "structure": {"cell": {"a": 8.028, "c": 12.685}, "sites": [["Cs", "2b", 0, 0, 0], ["Tl", "2c", "1/3", "2/3", 0.25], ["W", "2d", "2/3", "1/3", 0.25], ["Br", "12i", 0.0689, 0.4131, 0.6329]], "relaxed_in": "r²SCAN+U+rVV10 (U = 3 eV on W)", "before_relaxation": {"source": "a calculated one from the Alexandria database", "space_group": "P-31c", "cell": {"a": 7.946, "c": 14.309}, "sites": [["Cs", "2b", 0, 0, 0], ["Tl", "2c", "1/3", "2/3", 0.25], ["W", "2d", "2/3", "1/3", 0.25], ["Br", "12i", 0.0676, 0.4072, 0.6467]]}}, "notes_on_the_results": {"notes": ["Through its 6 Br, Tl shares edges with 3 W. Through its 6 Br, W shares edges with 3 Tl. That count leaves out Cs.", "The spins lie 7.9 Å or more apart and hardly couple, so they would be paramagnetic at all but the lowest temperatures.", "Occupations of the d shells' natural orbitals, out of 1 for each spin, with U = 3 eV on W: W, majority 0.99 × 2, 0.43 × 2, 0.28 and minority 0.37 × 2, 0.18, 0.14 × 2.", "The electrons with a U may settle in several states, and this is the lowest that a search found in this cell.", "The band gap is direct, at a point near k = (0.37, 0.26, 0.26). Both edges of the gap belong to the majority spin. Here k is in the reciprocal axes of the conventional cell.", "The gap in r²SCAN+U+rVV10 may be too narrow, but a U on Mo or W can also open a gap in a crystal that is really a metal."]}, "run_times": {"relaxation_and_ground_state": ["The learned potential PET-MAD, first guess at the structure, which DFT may not use (18 atoms): 9 s on 4 vCPUs (AMD EPYC).", "r²SCAN+U+rVV10 single point, 7 runs (18 atoms): from 18 s (18 k-points, light settings) to 54 s (18 k-points, spin-polarised) on 4 vCPUs (Intel Xeon), summing to 3.4 min.", "r²SCAN+U+rVV10 single point, 10 runs (spin-polarised, light settings): from 13 s (18 atoms, 48 k-points) to 39 s (36 atoms, 24 k-points) on 16 vCPUs, summing to 4.0 min.", "r²SCAN+U+rVV10 search for the lowest filling of the orbitals, 2 runs (18 atoms, spin-polarised, light settings): 39 s (2×2×2 k-mesh) and 15 min (4 k-points) on 4 vCPUs (Intel Xeon).", "r²SCAN+U+rVV10 relaxation, 6 runs (spin-polarised): from 20 s (18 atoms, 18 k-points, 2 steps) to 72 s (36 atoms, 9 k-points, 8 steps) on 16 vCPUs (Intel Xeon), summing to 3.6 min.", "r²SCAN+U+rVV10 single point with band energies, 4 runs (18 atoms, spin-polarised): from 16 s (12 k-points, bands at 18 k-points) to 42 s (75 k-points, bands at 34 k-points) on 16 vCPUs (Intel Xeon), summing to 96 s.", "r²SCAN+U+rVV10+SOC single point with band energies, 2 runs (18 atoms, 12 k-points): 43 s (with a search for the band edges over many further k-points) and 71 s (bands at 18 k-points) on 16 vCPUs (Intel Xeon).", "Together these used 4.3 vCPU-hours."]}}